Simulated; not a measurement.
{"formula": "ZrCuP", "space_group": "I4/mmm", "property": "orbital make-up of the electronic states", "method": {"name": "r²SCAN, with Löwdin's projections of the states", "program": "our DFT code", "known_error": "In our tests on 61 crystals, our DFT code and VASP agreed within 0.05 eV on a centre and 1 point on a share nine times in ten, but another choice of orbitals often changes a share by 10 to 60% of itself, and typically moves a centre by 0.1 eV, or by 0.3 for an early metal's d and 0.7 for a metal's p."}, "notes": ["Our DFT code projects the states on free atoms' orbitals, made orthogonal by Löwdin's method, and our own script averages over energy, so counts and shares are approximate.", "A shell's centre is the mean energy of the middle 80% of its filled states, over all its element's atoms, and its marks are the means around their 10% and 90% points. Its count includes its share of the bonds, so a formally empty shell has one too.", "Energies are from the Fermi level, and states are counted down to −12 eV, or −17 for Zr 4d and P 3p. A shell may have gaps between its marks, so its centre is a mean and needn't be a level. Weight in a distant band can pull a mark far out, and the centre too.", "Densities of states are of both spins, and are converged to about 5%, except beside narrow peaks and in dips. Those at the Fermi level are averaged over about 0.1 eV, so beside a steep edge they take in its tail.", "The rest of the states lies in shells that aren't named, such as most elements' outer s, or in no orbital, as between the atoms. Most metals' empty p shells aren't projected on, so their neighbours' counts and shares take in part of that weight."], "structure": {"cell": {"a": 3.686, "c": 13.327}, "sites": [["Zr", "4e", 0, 0, 0.1708], ["Cu", "4c", 0, 0.5, 0], ["P", "4e", 0, 0, 0.3699]], "relaxed_in": "r²SCAN", "starting_structure": "a calculated one from the Alexandria database"}, "values": {"filled_shells": {"Zr 4d": {"electrons_per_atom": 3.3, "centre_eV": -3.14, "lower_mark_eV": -8.0, "upper_mark_eV": -0.6}, "Cu 3d": {"electrons_per_atom": 9.7, "centre_eV": -3.72, "lower_mark_eV": -5.1, "upper_mark_eV": -2.4}, "P 3p": {"electrons_per_atom": 3.8, "centre_eV": -4.79, "lower_mark_eV": -6.9, "upper_mark_eV": -2.0}}, "states_at_the_fermi_level_per_eV_per_atom": 0.37, "mean_states_per_eV_per_atom_in_ranges_from_the_fermi_level": {"−1.5 to 0 eV": 0.3, "−0.3 to 0 eV": 0.38, "0 to 0.3 eV": 0.37, "0 to 1.5 eV": 0.4}, "shares_at_the_fermi_level_percent": {"Zr 4d": 59, "P 3p": 18, "Cu 3d": 11, "the rest": 12}, "states_at_the_fermi_level_per_eV_per_atom_of_its_element": {"Zr 4d": 0.64, "Cu 3d": 0.12, "P 3p": 0.2}}, "ground_state": {"method": "r²SCAN", "program": "our DFT code", "energy_above_hull_meV_per_atom": 97, "magnetic_order": "none"}, "notes_on_the_results": {"notes": ["Within 1.5 eV of the Fermi level the density of states, per eV and atom and averaged over about 0.1 eV, is highest (0.52) at +1.10 eV. Within 1.5 eV of the Fermi level it is lowest (0.23) at −0.80 eV."]}, "run_times": {"this_property": ["Our DFT code, r²SCAN single point with density of states (6 atoms, 10×10×10 k-mesh, 19×19×19 k-mesh for the density of states): 15 s on 16 vCPUs (AMD EPYC)."]}}